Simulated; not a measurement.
{"formula": "LaPt2Sn", "space_group": "P6_3/mmc", "property": "Bader charges", "method": {"name": "r²SCAN, with Bader's analysis of the density", "program": "our DFT code", "known_error": "In our tests on over 100 crystals, our DFT code's and VASP's mean charges of an element differed by 0.01 e in the median, and by about 0.3 e at most, in perchlorates, where our DFT code's match a calculation with all the electrons."}, "notes": ["A Bader charge is not an oxidation state: in a salt it's usually smaller, and in an alloy it also counts how the atoms share the space.", "Our own script averages the atoms' charges, and gives any maximum of the density on a bond between two like atoms of a non-metal or metalloid to those atoms.", "Electrons between the atoms, as in an electride, count as an atom's unless the density has a maximum there.", "The values leave out spin–orbit coupling."], "values": {"mean_charges_e": {"La": 1.67, "Pt": -1.11, "Sn": 0.56}, "mean_basin_volumes_Å3": {"La": 20.6, "Pt": 23.9, "Sn": 20.4}}, "structure": {"cell": {"a": 4.605, "c": 9.662}, "sites": [["La", "2c", "1/3", "2/3", 0.25], ["Pt", "4f", "1/3", "2/3", 0.5768], ["Sn", "2a", 0, 0, 0]], "relaxed_in": "r²SCAN", "starting_structure": "a calculated one from the Open Quantum Materials Database"}, "ground_state": {"method": "r²SCAN", "program": "our DFT code", "energy_above_hull_meV_per_atom": 55, "magnetic_order": "none"}, "run_times": {"this_property": ["Our DFT code, r²SCAN single point with Bader charges (8 atoms, 605 k-points): 11 s on 4 vCPUs (AMD EPYC)."]}}